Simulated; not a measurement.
{"property": "capture of carriers at a defect's level", "host": "monoclinic HfO₂", "formula": "HfO2", "space_group": "P2_1/c", "defect": "Al on a site of Hf next to Mg on a site of Hf", "symbol": "Al_Hf–Mg_Hf", "level": "(-1/-2)", "series": ["Capture at the levels of Al_Hf–Mg_Hf in monoclinic HfO₂", "Capture at the (-1/-2) level of Al_Hf in monoclinic HfO₂, alone and with a neighbouring defect", "Capture at the (-1/-2) level of Mg_Hf in monoclinic HfO₂, alone and with a neighbouring defect"], "method": "Every value is calculated by DFT, and not measured, in our plane-wave PAW DFT code. Each is under its method's name: the screened hybrid HSE06; DD-r²SCAN, which is r²SCAN with a share of 1/ε∞ = 0.22 of unscreened exact exchange; the middle-range hybrid HISS; or plain r²SCAN, whose gap is too narrow. The cell has 144 sites, on r²SCAN's lattice, with one mean-value k-point and smooth cutoffs centred on 510 eV (HSE06 and HISS) and 540 eV (DD-r²SCAN and r²SCAN). Each charge's start came from a search of many sites, shapes and spins in r²SCAN and HSE06, on an earlier build. HSE06 relaxed those starts. To find two states that a downhill path joins, one charge's structure is then given the other charge and relaxed. Each method relaxed both states at those spins, and followed each along the line through the minima, with closed shells kept unpolarised. Lower electronic states were searched for at both minima's structures, and not at the other points. The points take a looser SCF tolerance than the default, which moved a test's energy by under 0.2 meV. Where the carrier leaves its orbital on the defect, the difference of the two curves is extended as a straight line. Levels have Kumagai and Oba's correction (Phys. Rev. B 89, 195205), and count from that method's own band edges. The ions beyond the cell are added, as a second vibration that a point charge displaces, to the relaxation energies, Huang–Rhys factors, light, barriers and cross-sections. Cross-sections follow Alkauskas, Yan and Van de Walle (Phys. Rev. B 90, 075202), on each method's anharmonic curves. All take HSE06's electron–phonon coupling with the bands within 26 meV of the edge, uncorrected for the cell's charge, and a point charge's Sommerfeld factor at HSE06's harmonic mean mass. That analysis is by our own code. There is no spin–orbit coupling, dispersion term, vibrational entropy or narrowing of the gap by vibrations.", "lab_check": {"result": "This kind missed most of the marks that were set before it was compared with measurements. Only its levels passed. The figures are HSE06's, mostly for Si, Ge and GaN, and no gate oxide or silicon nitride was checked.", "levels": "Passed in HSE06 and DD-r²SCAN, and missed in the other two. 55 of 57 were found, and missed by 0.13 eV on average (10% of the gap), and by up to 0.67. DD-r²SCAN's missed by 0.13, HISS's by 0.18 and r²SCAN's by 0.28. Differences within a host missed by 0.14 eV, which is 90% of their mean size, though those over 0.2 eV had the right sign in 93% of pairs. The only three in oxides (Ga₂O₃ and ZnO) were all about 0.4 eV too shallow (34 to 71% of their depth). HSE06's gaps of GaN and AlN are 8% too narrow, and the other hybrids' 5 to 16% too wide. Oxides' gaps may be further off.", "relaxation_energies": "Missed. 20 were too large by 0.17 eV on average (53% of the measured mean), as an offset and not a factor, and the other hybrids' were larger still. In GaN about 0.07 eV of that comes from how the measured ones are defined. Changes within a host were good to 28%, and those over 0.1 eV had the right sign in 96% of pairs. Ten phonon energies were 37% too low, largely as they leave out the ions beyond the cell.", "light": "Missed. All 16 energies were too low, by 0.45 eV on average (17%; DD-r²SCAN's missed by 12% and HISS's by 11%) and by up to 1.3 in ZnO, though changes over 0.2 eV within a host all had the right sign. Ten widths in GaN were within 11% on average, but their order was unreliable.", "cross_sections": "Missed badly. 30 of 44 got a value. The 16 that release under three times their relaxation energy were off by a median factor of 10, and by up to 10⁵. The other 14 were off by a median factor of about 6,000, and by up to 10¹⁰ or more, nearly all too low, as were all 7 at attractive centres.", "barriers": "Missed. The cross-sections' own had a value for only 11, which missed by 0.02 eV on average, or as much as their size. Of the 16 classical barriers on the curves, 8 were under 0.1 eV, and the rest were 0.12 to 2.3 eV. So a high barrier or a small cross-section here doesn't show that the real capture is slow."}, "known_error": "A random sample, of 69 levels of 25 defects, was repeated in HSE06 in a cell about twice as large, at one k-point. In gaps over 2 eV the levels moved by 0.3% of the gap on average, the relaxation energies by 1.5% of their mean and the barriers by 5% of theirs. In narrower gaps those were 1.3%, 7% and 27%, the last mostly in a few cases. Cross-sections typically moved under twofold, but at worst by over 10⁵ (in Ge). By the later, fuller set of those repeats, about one in nine distances between the minima, and one in seven Huang–Rhys factors, moved by 10% or more. Searching 26 crossings in all coordinates changed their barriers by about 20% of their mean, and lowered 5 by over 0.1 eV. In a small cell, VASP's HSE06 repeated 172 sums of the two relaxation energies to 0.3% of their mean in the wider gaps, and to 0.5% in the narrower. In one more it ended in another electronic state, and was 55% higher. A barrier that rests on an extended curve is rough. Searching 61 defects again, with three times the random moves, found a lower state at 7 of their 183 stable charges (4%).", "definitions": "Q is the mass-weighted distance along the straight line from the higher charge's minimum (x = 0) to the lower's (x = 1). A charge's relaxation energy is its energy at the other's structure above its own minimum. Its phonon energy is from the cell's curvature along Q about that minimum, and its Huang–Rhys factor counts the phonons in its relaxation. A barrier on the curves is the least classical energy at which the two states meet, with the carrier at its band's edge. Tunnelling or a crossing off the line can make a real activation energy far lower, and a repulsive centre's field adds to it. Marcus's is (released − λ)²/4λ, for the mean relaxation energy λ, where the two are within twofold. A capture is inverted if it releases more than the final charge's relaxation energy. Light's energies are vertical ones, between the level and that band's edge. They're given where they lie in the gap and both charges keep the carrier on the defect, and don't show that it glows. A width is at half height, for a Gaussian. It takes one vibration along the line for all those in the cell, and so is narrower than they would give wherever soft and stiff ones both take part. A cross-section is for direct capture by many phonons alone, into one final structure, and is the coefficient over √(3kT/m), with the density-of-states mass. It leaves out capture through excited or hydrogen-like states, other vibrations, Auger capture and light, so a real one can be far larger. The carrier is taken to be in its band, though many oxides trap holes by themselves. A host's atom between the sites, with an empty site beside it, has sometimes just swung aside by about 1 Å, with its bonds whole. A small v is a vacancy.", "notes_with_values_in_HSE06_unless_they_name_another_method": ["In this host HSE06 traps a hole with no defect, about 0.11 eV from its band's edge. So a defect binds one only by as much as its level is deeper than that.", "Some of these results are doubtful; see the notes after them."], "band_gap_eV": {"HSE06": 5.72, "DD-r²SCAN": 6.58, "HISS": 6.58, "r²SCAN": 4.59}, "level_above_valence_band_eV": {"HSE06": 2.22, "DD-r²SCAN": 2.5, "HISS": 2.82, "r²SCAN": 1.21}, "distance_between_the_minima_u½Å": {"HSE06": 3.82, "DD-r²SCAN": 3.94, "HISS": 4.01, "r²SCAN": 3.88}, "longest_move_of_an_atom_Å": {"HSE06": 0.5, "DD-r²SCAN": 0.52, "HISS": 0.55, "r²SCAN": 0.51}, "part_of_each_relaxation_energy_from_ions_beyond_the_cell_eV": 0.28, "states": [{"charge": -1, "net_spin_μB": 0, "structure_in_HSE06": "One O lies between the sites, with 1 O at 1.45 Å, 1 Al at 1.89 Å and 2 Hf at 2.18 to 2.82 Å. One Mg lies on a 7-fold site of Hf, with 6 O at 2.05 to 2.28 Å. One Al lies 0.47 Å from a 7-fold site of Hf, with 5 O at 1.79 to 1.99 Å. A 3-fold site of O is empty, 1.18 Å from the O, 2.26 Å from the Mg and 2.42 Å from the Al.", "relaxation_energy_eV": {"HSE06": 2.64, "DD-r²SCAN": 2.79, "HISS": 3.36, "r²SCAN": 1.65}, "phonon_energy_meV": {"HSE06": 65, "DD-r²SCAN": 64, "HISS": 69, "r²SCAN": 58}, "Huang_Rhys_factor": {"HSE06": 40.0, "DD-r²SCAN": 43.0, "HISS": 48.0, "r²SCAN": 27.0}}, {"charge": -2, "net_spin_μB": 1, "structure_in_HSE06": "One Mg lies on a 7-fold site of Hf, with 6 O at 2.05 to 2.28 Å. One Al lies 0.36 Å from a 7-fold site of Hf, with 6 O at 1.83 to 2.22 Å. Those two atoms are 4.21 Å apart.", "relaxation_is_a_rough_one_from_an_extended_curve_in": "HSE06, DD-r²SCAN, HISS and r²SCAN", "relaxation_energy_eV": {"HSE06": 4.18, "DD-r²SCAN": 4.28, "HISS": 4.62, "r²SCAN": 3.77}, "phonon_energy_meV": {"HSE06": 36, "DD-r²SCAN": 34, "HISS": 34, "r²SCAN": 33}, "Huang_Rhys_factor": {"HSE06": 110.0, "DD-r²SCAN": 120.0, "HISS": 130.0, "r²SCAN": 110.0}}], "electron_capture": {"reaction": "Al_Hf–Mg_Hf(-1) + e⁻ → Al_Hf–Mg_Hf(-2)", "centre": "repulsive", "energy_released_eV": {"HSE06": 3.5, "DD-r²SCAN": 4.08, "HISS": 3.75, "r²SCAN": 3.37}, "barrier_rests_on_an_extended_curve_in": "HSE06, DD-r²SCAN, HISS and r²SCAN", "barrier_on_the_curves_eV": {"HSE06": 0.03, "DD-r²SCAN": 0.0, "HISS": 0.05, "r²SCAN": 0.01}, "Marcus's_barrier_eV": {"HSE06": 0.0, "DD-r²SCAN": 0.02, "HISS": 0.0}, "no_cross_section": "No usable electron–phonon coupling was obtained."}, "hole_capture": {"reaction": "Al_Hf–Mg_Hf(-2) + h⁺ → Al_Hf–Mg_Hf(-1)", "centre": "attractive", "energy_released_eV": {"HSE06": 2.22, "DD-r²SCAN": 2.5, "HISS": 2.82, "r²SCAN": 1.21}, "barrier_on_the_curves_eV": {"HSE06": 0.04, "DD-r²SCAN": 0.02, "HISS": 0.04}, "Marcus's_barrier_eV": {"HSE06": 0.1, "DD-r²SCAN": 0.08, "HISS": 0.09}, "no_cross_section": "No usable electron–phonon coupling was obtained."}, "agreement_between_methods": {"the_level_lies": {"in the gap's lower half": "HSE06, DD-r²SCAN, HISS and r²SCAN"}, "the_lower_barrier_on_the_curves_is": {"neither, within 0.05 eV or both too high": "HSE06, DD-r²SCAN and HISS", "the electron's": "r²SCAN"}, "the_electron's_capture_is": {"not inverted": "HSE06, DD-r²SCAN, HISS and r²SCAN"}, "the_hole's_capture_is": {"not inverted": "HSE06, DD-r²SCAN, HISS and r²SCAN"}, "range_of_λ_among_the_hybrids_as_percent_of_its_mean": 16}, "atoms_in_HSE06": {"orbital_that_takes_the_carrier": "By Löwdin's projections at x = 0.4 and one k-point, which can make like atoms differ, it has 47% on O1 (mostly p) and 40% on O2 (mostly p), and 1% on the half of the atoms that is furthest from the defect.", "bonds_and_near_distances_that_change_most_Å_from_-1_to_-2": ["O1–O2 1.454 → 2.132", "O12–Al1 2.466 → 2.217", "O1–Hf2 2.822 → 3.069", "Hf3–O2 2.233 → 2.091", "Hf2–O2 2.238 → 2.125", "Hf1–O2 2.225 → 2.136"], "columns": "atom | place at x = 0, in Å from the defect's middle | move to x = 1, in Å | moments at x = 0 and 1, in μB | Bader charges likewise", "nearest_atoms": ["O1 | -1.00 -0.14 -0.47 | 0.47 0.11 0.15 | 0.00 0.61 | -0.80 -1.07", "Mg1 | 1.98 1.47 0.04 | -0.08 -0.04 -0.03 | 0.00 0.01 | 1.77 1.77", "Al1 | -1.05 -1.63 0.69 | 0.00 0.14 0.01 | 0.00 0.01 | 2.59 2.59", "O2 | -2.24 -0.07 -1.23 | -0.15 0.07 -0.15 | 0.00 0.32 | -0.78 -1.18", "O3 | 0.59 -2.31 0.70 | -0.02 -0.02 0.05 | 0.00 0.01 | -1.49 -1.47", "O4 | -2.14 -2.76 1.65 | 0.01 0.00 0.00 | 0.00 0.00 | -1.51 -1.49", "O5 | -0.41 -0.61 2.17 | 0.02 -0.02 0.12 | 0.00 0.01 | -1.46 -1.44", "O6 | -1.78 -2.61 -0.88 | 0.01 0.05 0.00 | 0.00 0.00 | -1.48 -1.48", "O7 | 0.62 2.82 0.76 | 0.00 0.02 0.01 | 0.00 0.00 | -1.41 -1.40", "O8 | 3.44 2.53 -1.00 | -0.01 -0.02 0.01 | 0.00 0.00 | -1.45 -1.45", "O9 | 1.05 1.97 -1.80 | -0.03 0.01 -0.01 | 0.00 0.00 | -1.39 -1.40", "O10 | 2.44 -0.09 1.43 | 0.00 0.00 0.00 | 0.00 0.00 | -1.45 -1.45", "Hf1 | -0.61 1.03 -2.26 | -0.04 -0.09 0.08 | 0.00 0.00 | 2.75 2.76", "O11 | 3.01 2.47 1.70 | 0.00 0.01 0.01 | 0.00 0.00 | -1.43 -1.43", "O12 | -2.81 -0.09 1.48 | 0.12 -0.09 -0.08 | 0.00 0.00 | -1.41 -1.45", "Hf2 | -3.31 1.39 0.09 | 0.05 -0.06 -0.06 | 0.00 0.00 | 2.76 2.78", "Hf3 | -2.87 -1.71 -2.61 | 0.00 0.07 0.03 | 0.00 0.01 | 2.76 2.76"]}, "curves_in_HSE06": {"columns": "x | Q in u½Å | the cell's energy in eV above its own minimum, of Al_Hf–Mg_Hf(-1) | of Al_Hf–Mg_Hf(-2). Brackets mark a point that the curve leaves out, as one charge's electrons are changing their state there or before it, and a dash one that wasn't obtained.", "points": ["-0.46 | -1.77 | 2.662 | –", "-0.36 | -1.39 | 1.449 | –", "-0.26 | -0.99 | 0.635 | –", "-0.17 | -0.64 | 0.238 | (4.078)", "0.00 | 0.00 | 0.000 | (3.765)", "0.20 | 0.76 | 0.223 | 2.291", "0.40 | 1.53 | 0.722 | 1.128", "0.60 | 2.29 | 1.318 | 0.440", "0.80 | 3.06 | 1.886 | 0.098", "1.00 | 3.82 | 2.355 | 0.000", "1.23 | 4.71 | 2.738 | 0.107", "1.57 | 5.98 | (3.079) | 0.508", "2.13 | 8.14 | – | 1.462", "2.49 | 9.52 | – | 2.730"]}, "host_crystal": {"primitive_cell_Å": ["5.1136 0.0000 -0.0068", "0.0000 5.1816 0.0000", "-0.8647 0.0000 5.2237"], "supercell_matrix": [[-1, 2, -1], [1, 2, 1], [2, -1, -1]], "nearest_image_Å": 12.4, "means_over_directions_in_r²SCAN": {"optical_permittivity": 4.55, "static_permittivity": 17.6, "mean_longitudinal_optical_phonon_meV": 83}, "masses_of_one_band_and_valley_in_HSE06": {"electron": {"density_of_states": 1.6, "harmonic_mean": 1.3}, "hole": {"density_of_states": 3.1, "harmonic_mean": 2.7}}}, "notes_on_the_results": {"notes_with_values_in_HSE06_unless_they_name_another_method": ["At the other charge's structure Al_Hf–Mg_Hf(-1) has a lower electronic state than the one whose values are given: by 0.50 eV in HSE06 (net spin 2 μB), 0.62 eV in DD-r²SCAN (net spin 2 μB), 0.72 eV in HISS (net spin 0 μB) and 0.44 eV in r²SCAN (net spin 2 μB).", "Al_Hf–Mg_Hf(-2) is never the lowest charge (a negative U), by at least 0.24 eV: -1 and -3 are equal at 1.98 eV from the valence band's edge."]}, "run_times": ["HSE06 relaxation and search for lower electronic states in our DFT code, 3 runs (144 atoms): 35 to 44 s each on one H100.", "HSE06 in our DFT code: both charges' relaxations, the points of both curves, and the searches for lower electronic states (144 atoms): 285 s on one H100.", "HSE06 relaxation of the perfect supercell, and band edges in the primitive cell, in our DFT code (144 atoms): 19 s on one H200.", "DD-r²SCAN in our DFT code: both charges' relaxations, the points of both curves, and the searches for lower electronic states (144 atoms): 416 s on one H100.", "DD-r²SCAN relaxation of the perfect supercell, and band edges in the primitive cell, in our DFT code (144 atoms): 17 s on one H200.", "HISS in our DFT code: both charges' relaxations, the points of both curves, and the searches for lower electronic states (144 atoms): 478 s on one H100.", "HISS relaxation of the perfect supercell, and band edges in the primitive cell, in our DFT code (144 atoms): 49 s on one H200.", "r²SCAN in our DFT code: both charges' relaxations, the points of both curves, and the searches for lower electronic states (144 atoms): 1,292 s on 32 vCPUs (Intel Xeon 6975P-C).", "r²SCAN relaxation of the perfect supercell, and band edges in the primitive cell, in our DFT code (144 atoms): 20 s on 32 vCPUs (AMD EPYC)."]}